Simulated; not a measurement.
{"formula": "Bi3(TeO6)(BO3)", "space_group": "P6_3", "property": "the band gap in LAK, TASK, mTASK or HLE17, semilocal stand-ins for a hybrid", "method": {"name": "a meta-GGA made for gaps, starting from the crystal as relaxed in r²SCAN", "program": "VASP 6.6.1", "settings": {"functional": "TASK"}, "run_in": "TASK", "in_general": "Each meta-GGA is self-consistent on the ground state's structure and magnetic order, without spin–orbit coupling. Against measured gaps, our mean signed errors for s–p semiconductors and for insulators over 4.5 eV were: TASK +0.1 and −0.5 eV, mTASK +0.4 and +0.5, LAK −0.2 and −2.4, HLE17 −0.3 and −1.7, and r²SCAN −0.6 and −2.5. All were low for oxides with empty d shells, and TASK averaged −0.7 in oxides and fluorides. VASP gives the levels, and our own scripts find the band edges. Any check in GPAW calls Libxc through a wrapper of our own for LAK and HLE17, and makes some of its PAW files afresh.", "caveats": ["With Tl, Pb or Bi, TASK's gaps lay 0.9 eV over the measured ones on average in our 15 tests, partly for want of spin–orbit coupling."]}, "notes": ["With Tl, Pb or Bi, TASK's gaps lay 0.9 eV over the measured ones on average in our 15 tests, partly for want of spin–orbit coupling."], "structure": {"cell": {"a": 8.798, "c": 5.87}, "sites": [["Bi", "6c", 0.0491, 0.3466, 0], ["B", "2a", 0, 0, 0.1851], ["Te", "2b", "1/3", "2/3", 0.5275], ["O", "6c", 0.079, 0.1799, 0.6798], ["O", "6c", 0.1249, 0.5842, 0.7161], ["O", "6c", 0.2141, 0.7538, 0.3395]], "relaxed_in": "r²SCAN", "starting_structure": "a measured one from the Crystallography Open Database"}, "values": {"band_gap_in_TASK_in_eV": 4.07, "excess_of_the_least_direct_gap_over_the_band_gap_in_TASK_in_eV": 0.2}, "notes_on_the_results": {"notes": ["Band gap in TASK, by VASP, on the structure that r²SCAN gave: 4.07 eV, indirect, from a point near k = (0, 0, 0.16) to a point near k = (0, 0, 0.43). At their nearest, the two edges' k-points lie 0.29 Å⁻¹ apart. The least direct gap is 4.27 eV, at a point near k = (0, 0, 0.29). Here k is in the reciprocal axes of the conventional cell.", "Band gap in r²SCAN itself, by our DFT code in the ground state: 3.33 eV, indirect, from a point near k = (0, 0, 0.16) to Γ."]}, "run_times": {"this_calculation": ["VASP, TASK ground state and band-edge search (28 atoms, 36 k-points): 19 min on 16 vCPUs (AMD EPYC)."]}}